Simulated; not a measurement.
{"formula": "V0.25La0.75Pd3", "space_group": "Pm-3m", "property": "random alloy", "of": {"alloy": "V1-xLaxPd3", "x": 0.75}, "method": {"name": "r²SCAN on a special quasirandom cell of 64 atoms, at 0 K and without the entropy of mixing", "program": "The DFT code, and icet 4.0 for the arrangement", "known_error": "We have no test on such alloys, and in our tests on eight alloys of two metals, the mixing energy missed the measured or fitted one by 17 meV per atom on average, and by 48 in Cu–Au."}, "notes": ["In our tests on metals, r²SCAN made strong magnets' moments 14% too large on average, and gave moments to many that have no magnetic order, which can also shift a mixing energy.", "The cell holds only 4 V atoms, so it is a rough stand-in for a random alloy.", "The distances are means over each shared site's 12 nearest atoms."], "values": {"mixing_energy_meV_per_atom": 28.3, "interaction_parameter_eV_per_shared_site": 0.604, "formation_energy_eV_per_atom": -0.655, "net_spin_moment_μB_per_atom": null, "mean_sizes_of_spin_moments_in_atomic_spheres_μB": {"V": 1.97}, "density_g_per_cm3": 10.3, "volume_Å3_per_atom": 17.58, "volume_above_vegards_law_percent": 0.5, "mean_nearest_neighbour_distances_Å": {"V–Pd": 2.82, "La–Pd": 2.95}}, "structure": {"cell": {"a": 4.127}, "sites": [[{"V": 0.25, "La": 0.75}, "1a", 0, 0, 0], ["Pd", "3c", 0, 0.5, 0.5]], "relaxed_in": "r²SCAN", "starting_structure": "one between the relaxed VPd3 and LaPd3, both begun in the structure of VPd3, which is a calculated one from the Materials Project"}, "ground_state": {"method": "r²SCAN", "program": "dft", "energy_above_hull_meV_per_atom": 28}, "notes_on_the_results": {"notes": ["The mixing energy takes the end members on their usual meshes, and would be 27.0 meV per atom with them on the cell's own k-points. In our tests on small cells of metals, the k-points left errors of up to 4 meV per atom in the mixing energy.", "The cell's spins were started in the antiferromagnetic order that was found for VPd3. No other start was tried, so a lower state may exist, and a real alloy's spins may be disordered. The mixing energy is taken from each end member's own lowest state, which for LaPd3 has no moments.", "The cell's net moment of 0.06 μB per atom doesn't count as a value, since it depends on how this one arrangement shares the atoms between the two directions of spin.", "The structure is the supercell's average, in VPd3's symmetry, and the atoms lie up to 0.18 Å from its sites. A learned potential took the relaxation's first steps, and DFT finished it.", "The formation energy is relative to double hcp La, bcc V and fcc Pd (ferromagnetic in r²SCAN, unlike the real metal; the moments lower that metal by about 10 meV per Pd atom)."]}, "run_times": {"this_property": ["r²SCAN single point, 8 runs: from 4 s (4 atoms, 686 k-points, light settings) to 16 s (8 atoms, 432 k-points, spin-polarised, light settings) on 4 vCPUs (AMD EPYC), summing to 77 s.", "r²SCAN relaxation (4 atoms, 686 k-points, spin-polarised, 4 steps): 9 s on 4 vCPUs (AMD EPYC).", "r²SCAN relaxation (4 atoms, 3,456 k-points, spin-polarised, 4 steps): 9 s on 16 vCPUs (AMD EPYC).", "r²SCAN single point with band energies (8 atoms, 9×9×9 k-mesh, bands at 72 k-points, spin-polarised): 21 s on 4 vCPUs (AMD EPYC).", "The learned potential PET-MAD, first guess at the structure, which DFT may not use (4 atoms): 11 s on 4 vCPUs (AMD EPYC).", "r²SCAN single point, 6 runs: from 6 s (4 atoms, 686 k-points, light settings) to 22 s (8 atoms, 864 k-points, spin-polarised) on 4 vCPUs (Intel Xeon), summing to 68 s.", "r²SCAN single point (64 atoms, 108 k-points, spin-polarised): 73 min on 32 vCPUs (Intel Xeon).", "r²SCAN relaxation, 2 runs (4 atoms, 4 steps): 11 s (500 k-points) and 20 s (2,916 k-points) on 4 vCPUs (Intel Xeon).", "r²SCAN relaxation (64 atoms, 60 k-points, spin-polarised, 4 steps): 30 min on 32 vCPUs (Intel Xeon).", "r²SCAN single point with band energies (4 atoms, 686 k-points, bands at 118 k-points): 10 s on 4 vCPUs (Intel Xeon).", "The learned potential PET-OMat, relaxations of the shaken end members, with the choice of their supercell (64 atoms): 29 s on 4 vCPUs (AMD EPYC).", "icet and the learned potential PET-OMat, search for a special quasirandom structure, and its relaxation to start DFT from (64 atoms): 28 s on 4 vCPUs (AMD EPYC).", "Together these used 55 vCPU-hours.", "Its runs, timed or not, include those on its pure end members."]}}